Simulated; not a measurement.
{"formula": "Mg2Al2Se5", "space_group": "P-3m1", "property": "refractive index and optical absorption", "method": {"name": "r²SCAN+rVV10 by independent particles, moved to HSE06's gap, without excitons, local fields, phonons or spin–orbit coupling", "program": "dft", "known_error": "In our tests on 54 crystals with direct gaps over 1.2 eV, it missed the refractive index measured below the gap by 3% on average, while Abbe numbers were about a quarter too high, and absorption near the edge was often only half the measured."}, "notes": ["Local fields would lower the index and the absorption most for light polarised perpendicular to its layers. In our tests on four layered semiconductors, that index less the one within the layers was 0.2 to 0.6 too high, so a large birefringence may be half the real one, and a small one many times too small or of the wrong sign.", "The onsets share the error of HSE06's gap. In our tests on 150 semiconductors to which it gave 1 to 4 eV, HSE06 missed the measured gap by 0.3 eV on average, and was up to about 1 eV too narrow in ionic ones.", "The remaining notes are on the crystal's structure and ground state.", "The gap in r²SCAN+rVV10 is typically 20 to 30% too narrow, by our tests."], "caution": "Some of these results are doubtful; see the notes after them.", "structure": {"cell": {"a": 3.873, "c": 16.034}, "sites": [["Mg", "2d", "1/3", "2/3", 0.099], ["Al", "2d", "1/3", "2/3", 0.67], ["Se", "1a", 0, 0, 0], ["Se", "2d", "1/3", "2/3", 0.3956], ["Se", "2d", "1/3", "2/3", 0.8126]], "relaxed_in": "r²SCAN+rVV10", "starting_structure": "a calculated one from the Materials Project"}, "values": {"refractive_index_at_long_wavelengths": 2.37, "electronic_permittivity": 5.61, "refractive_index_at_589_nm": 2.5, "refractive_index_at_589_nm_by_polarisation": {"across c": 2.47, "along c": 2.56}, "birefringence_at_long_wavelengths": 0.079, "birefringence_at_589_nm": 0.094, "abbe_number": null, "onset_of_direct_absorption_at_1_per_μm_eV": 3.03, "onset_above_band_gap_eV": 0.89, "onset_of_direct_absorption_at_10_per_μm_eV": 4.13, "direct_absorption_at_589_nm_per_μm": 0, "efficiency_of_an_ideal_solar_cell_0.5_μm_thick_by_direct_absorption_percent": 7.9}, "ground_state": {"method": "r²SCAN+rVV10", "program": "dft", "energy_above_hull_meV_per_atom": 17, "magnetic_order": "none"}, "notes_on_the_results": {"notes": ["Every transition is moved up by 0.32 eV, which makes the least direct gap 2.14 eV, as in HSE06. That is also its band gap.", "The transition across r²SCAN+rVV10's least direct gap, at Γ, is weak: its Kane energy 2|p|²/m is 0.88 eV, as a mean over polarisations (1.3 across c and 0.00 along c). That is summed over the 2 transitions within about 0.03 eV of the lowest. The first transition at that point whose mean Kane energy is 1 eV or more lies 0.86 eV higher.", "Direct absorption that is under 1 per μm, but can still matter in a thick piece, begins at the least direct gap of 2.14 eV.", "The polarisations' onsets lie close together: their spread, from where one reaches 1 per μm to where all do, is 0.04 eV.", "Up to 9 eV, the mean ε₂, smoothed, has a peak of 15 at 6.0 eV.", "The mean index rises by 0.0944 from 656 to 486 nm, for an Abbe number of 15.9, which doesn't count, since the crystal absorbs at or near those wavelengths.", "Sunlight (AM1.5G) offers 11.7 mA/cm² above the band gap of 2.14 eV, of which a film 500 nm thick on a mirror, with no reflection at its front, absorbs 4.7. With only the radiative loss of a perfect absorber with that gap, a film's efficiency would be 7.9%.", "Spin–orbit coupling, which is left out, narrows the least direct gap by 0.14 eV, and may move the onsets by as much. The absorption at 589 nm could then be much stronger."]}, "run_times": {"this_property": ["HSE06 single point with band energies (9 atoms, 72 k-points, bands at 1 k-point): 42 s on 16 vCPUs (Intel Xeon).", "r²SCAN+rVV10 single point with independent-particle optics, 2 runs (9 atoms, 98 k-points): 7 s (1 k-point for the optics, 16 empty bands) and 2.0 min (40 empty bands) on 4 vCPUs (AMD EPYC).", "Together these used 20 vCPU-minutes."]}}